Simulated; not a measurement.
{"formula": "TiNi2Cu", "space_group": "Pmmn", "property": "surface energy and work function", "of": {"face": "(0 0 1)", "termination": "2 Ni, with Cu at 0.59 Å beneath it as cut"}, "method": {"name": "r²SCAN on a slab", "program": "dft", "known_error": "In our r²SCAN tests, work functions were 0.2 eV too low on average and up to 0.7 (37 faces of 16 crystals), and five elements' mean surface energies within 21% of measurement; compounds' are untested."}, "notes": ["The slab has no spin, so any moment that Ni would take up at the face is left out.", "The surface stress is rough: in our test on one face of a metal, it went from 0.8 to 1.9 N/m with the mesh and the thickness.", "The cut breaks 18.6 Ni–Cu (2.48 Å), 18.6 Ni–Ni (2.59 Å) and 18.6 Ti–Ni (2.55 Å) bonds per nm², for the two new faces together.", "The slab is bare and stoichiometric. A learned potential (PET-OMat) chose its cut and starting positions, from which r²SCAN relaxed it. A reconstruction may have been missed, and no other thickness was tried.", "The remaining notes are on the crystal's structure and ground state.", "A real form can lie above another if it is made at high pressure or temperature. DFT can also misrank two forms, as r²SCAN puts rutile above anatase, and hcp Co above bcc."], "structure": {"origin_choice": 2, "cell": {"a": 4.189, "b": 5.14, "c": 4.382}, "sites": [["Ti", "2a", 0.25, 0.25, 0.1694], ["Ni", "4e", 0.25, 0.0012, 0.6737], ["Cu", "2b", 0.25, 0.75, 0.1918]], "relaxed_in": "r²SCAN", "starting_structure": "a calculated one from the Materials Project", "slab": {"atoms": 24, "thickness_A": 13.1, "surface_cell": {"a": 4.19, "b": 5.14, "gamma": 90.0}}}, "values": {"surface_energy_J_per_m2": 2.13, "work_function_eV": 4.74, "tensile_surface_stress_averaged_over_directions_N_per_m": 1.5, "outer_atoms_move_out_from_slab_middle_A": {"Ni": -0.09}}, "ground_state": {"method": "r²SCAN", "program": "dft", "energy_above_hull_meV_per_atom": 23, "magnetic_order": "none"}, "notes_on_the_results": {"notes": ["Another cut of this face gives 2.2 J/m².", "The remaining notes are on the crystal's structure and ground state.", "Another structure of this formula, one from the Materials Project in space group I4/mmm, lies 14 meV per atom below the crystal."]}, "run_times": {"this_property": ["The learned potential PET-OMat, first guess at the structure, which DFT may not use (8 atoms): 9 s on 4 vCPUs (AMD EPYC).", "The learned potential PET-OMat, screening and relaxations of candidate slabs, 3 runs (at most 112 atoms): from 19 s (1 face) to 1.8 min (12 faces) on 16 vCPUs (AMD EPYC), summing to 2.7 min.", "r²SCAN relaxation in a fixed cell, 5 runs (cell with vacuum): from 21 s (24 atoms, 72 k-points, 4 steps) to 78 s (48 atoms, 45 k-points, 5 steps) on 16 vCPUs (AMD EPYC), summing to 3.3 min.", "r²SCAN single point, 9 runs: from 14 s (8 atoms, 2,145 k-points) to 71 s (48 atoms, 91 k-points, cell with vacuum) on 16 vCPUs (AMD EPYC), summing to 5.0 min.", "Together these used 2.9 vCPU-hours.", "These runs were for 5 cuts of its faces together."]}}